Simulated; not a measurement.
{"formula": "NbCo6Ga5", "space_group": "Cmmm", "property": "magnetic moments under pressure", "method": {"name": "r²SCAN, from cells of slightly less and more volume with the shape and atoms relaxed, at 0 K", "program": "dft", "known_error": "In our tests of r²SCAN on three strongly magnetic metals, the net moment's fall with pressure was within 12% of the measured one in two of them, but three times too small in YFe₂, and in 29 crystals whose d ln m/d ln V was 1 or more, another meta-GGA found no magnetic order in half, and typically differed by a factor of two in the rest."}, "notes": ["The remaining notes are on the crystal's structure and ground state.", "r²SCAN puts the magnetic metals Cr, Fe and Co too low in energy beside many of their compounds, so one that has been made can seem unstable, most of all where that element is among its competing phases.", "r²SCAN can give a metal moments that are too large, or that the real one lacks, and can choose the wrong order."], "values": {"log_moment_slope_with_log_volume": 2.13, "hydrostatic_bulk_modulus_GPa": 179}, "structure": {"cell": {"a": 4.144, "b": 12.457, "c": 5.673}, "sites": [["Nb", "2a", 0, 0, 0], ["Co", "4l", 0, 0.5, 0.2577], ["Co", "8n", 0, 0.1684, 0.2522], ["Ga", "2d", 0, 0, 0.5], ["Ga", "4i", 0, 0.3345, 0], ["Ga", "4j", 0, 0.3333, 0.5]], "relaxed_in": "r²SCAN", "starting_structure": "a calculated one from the Alexandria database"}, "ground_state": {"method": "r²SCAN", "program": "dft", "energy_above_hull_meV_per_atom": 26, "magnetic_order": "antiferromagnetic"}, "notes_on_the_results": {"notes": ["With 2% less and more volume (steps of 0.02 in ln V), and the shape and atoms relaxed, in the same magnetic order, the pressure changes by +3.75 and −3.39 GPa, which is a bulk modulus of 179 GPa. Each 1% of volume changes a by 0.35%, b by 0.38% and c by 0.27%.", "The integral of the spin density's size, which is 0.56 μB per atom, changes by −4.20% when squeezed and by +4.32% when stretched, so d ln m/d ln V is 2.13."]}, "run_times": {"this_property": ["r²SCAN relaxation in a fixed cell, 8 runs (12 atoms, 576 k-points, spin-polarised): from 24 s (1 step) to 90 s (3 steps) on 16 vCPUs, summing to 7.6 min."]}}